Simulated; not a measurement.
{"formula": "MoFe4Pt", "space_group": "F-43m", "property": "magnetic ground state among collinear orders", "method": {"name": "r²SCAN", "program": "dft", "known_error": "On metals of V to Ni other than oxides and halides in our tests, it told rightly whether a magnet has a net moment or is an antiferromagnet in 82 of 96, made strong magnets' net moments 14% too large on average, and gave moments to 13 of 22 that have no magnetic order. Its competing phases and elements may have used one too. Put on one zero, their energies agreed within 0.13 meV per atom in nine of ten, but about one magnetic run in fifty ended in another state."}, "notes": ["The moments are spins alone, and a site's is that within a sphere whose radius is about 0.4 of its atom's shortest bond.", "The values with spin–orbit coupling rest on a further run, with no atom moved and the spins started along c. All the others leave it out.", "Moments that are too large can reverse the polarisation's sign, as they do in iron.", "r²SCAN puts the magnetic metals Cr, Fe and Co too low in energy beside many of their compounds, so one that has been made can seem unstable, most of all where that element is among its competing phases.", "In our tests r²SCAN made most magnetic metals' net moments too large, a few by over half. A weak moment can be several times too large, and even a large one may not be real."], "caution": "Some of these results are doubtful; see the notes after them.", "structure": {"cell": {"a": 6.743}, "sites": [["Mo", "4a", 0, 0, 0], ["Fe", "16e", 0.6257, 0.6257, 0.6257], ["Pt", "4c", 0.25, 0.25, 0.25]], "relaxed_in": "r²SCAN", "starting_structure": "a calculated one from the Alexandria database"}, "values": {"magnetic_order": "ferrimagnetic", "kind_of_order_is_decided_in_this_method": true, "net_moment_μB_per_formula_unit": 8.52, "magnetisation_T": 1.29, "site_moments_μB": {"Mo": -1.4, "Fe": 2.59, "Pt": 0.15}, "spin_polarisation_at_fermi_level_percent": -25, "with_spin_orbit": {"sizes_of_spin_moments_μB": {"Mo": 1.38, "Fe": 2.58, "Pt": 0.15}, "net_spin_moment_μB_per_formula_unit": 8.53}, "without_it_on_the_same_k_points": {"sizes_of_spin_moments_μB": {"Mo": 1.41, "Fe": 2.58, "Pt": 0.15}, "net_spin_moment_μB_per_formula_unit": 8.48}, "list_of_orders": [{"order": "the ground state's order (spins opposed in none of the Fe–Fe pairs at 2.37 Å, none at 2.40 Å and all of the Fe–Mo pairs at 2.79 Å)", "energy_meV_per_magnetic_atom": 0}, {"order": "spins opposed in none of the Fe–Fe pairs at 2.37 Å, half at 2.40 Å and 3/4 of the Fe–Mo pairs at 2.79 Å (0.9 μB on Mo)", "energy_meV_per_magnetic_atom": 130}, {"order": "spins opposed in half of the Fe–Fe pairs at 2.37 Å and none at 2.40 Å (0.1 μB on Mo)", "energy_meV_per_magnetic_atom": 160}]}, "ground_state": {"method": "r²SCAN", "program": "dft", "energy_above_hull_meV_per_atom": 119}, "notes_on_the_results": {"notes": ["By their coarse meshes of k-points, the list's energies can be several meV off.", "The polarisation is averaged over about 0.1 eV, and is negative since it favours the minority spin.", "Spins are parallel out to 2.40 Å, and opposed in all of the Fe–Mo pairs at 2.79 Å.", "This is the lowest state found from 12 collinear starts. The list's distances and energies, per Mo or Fe atom, are from rougher runs with fewer k-points, on the structure relaxed from parallel spins. Some spins of a parallel start turned over by themselves, so there is no relaxed parallel state to compare with. The list leaves out further states, from +174 up."]}}